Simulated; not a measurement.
{"formula": "Na2NiAlF7", "space_group": "Imma", "property": "relaxed structure and formation energy", "method": {"name": "r²SCAN+U (U = 2.4 eV on Ni)", "program": "dft", "known_error": "On oxides and halides with a U in our tests, it missed measured formation enthalpies by 0.03 eV per atom and volumes by 1% on average. Its competing phases and elements may have used one too. Put on one zero, their energies agreed within 0.13 meV per atom in nine of ten, but about one magnetic run in fifty ended in another state."}, "notes": ["A learned potential took the relaxation's first steps, and DFT finished it. No distortion of lower symmetry was looked for, except any that an order of spins or orbitals brings, so the crystal may be unstable against one.", "The hull is built from a list of measured and predicted phases of these elements, in the same method. Most of those were relaxed by a learned potential and then loosely by DFT, which in a few left the potential's cell as it was.", "The energies of the metals with a U, and of O₂, F₂ and Cl₂, each have a shift that is fitted to measured formation enthalpies.", "In our tests on fluorides of Cr and Co, the method favoured the metal's higher valence by about 0.2 eV per metal atom, which bears on the energy above the hull.", "A label such as Na1 counts that element's sites, in the structure's order.", "The formation energy is relative to bcc Na, Ni's fitted energy, fcc Al and F₂'s fitted energy.", "Our list of phases has no other structure of this formula, so none was compared.", "In our tests on five chlorides and bromides, the gap in r²SCAN with a U was up to 1.5 eV too narrow. We have tested no fluoride, whose gap may be several eV too narrow.", "r²SCAN+U can choose the wrong magnetic order, or give one to a crystal that really has none."], "structure": {"cell": {"a": 7.029, "b": 10.033, "c": 7.324}, "sites": [["Na", "4a", 0, 0, 0], ["Na", "4c", 0.25, 0.25, 0.25], ["Ni", "4d", 0.25, 0.25, 0.75], ["Al", "4b", 0, 0, 0.5], ["F", "4e", 0, 0.25, 0.8735], ["F", "8h", 0, 0.084, 0.2781], ["F", "16j", 0.187, 0.1124, 0.5651]], "relaxed_in": "r²SCAN+U (U = 2.4 eV on Ni)", "before_relaxation": {"source": "a calculated one from the Materials Project", "space_group": "Imma", "cell": {"a": 6.989, "b": 9.998, "c": 7.293}, "sites": [["Na", "4a", 0, 0, 0], ["Na", "4c", 0.25, 0.25, 0.25], ["Ni", "4d", 0.25, 0.25, 0.75], ["Al", "4b", 0, 0, 0.5], ["F", "4e", 0, 0.25, 0.8757], ["F", "8h", 0, 0.0845, 0.2776], ["F", "16j", 0.1884, 0.1126, 0.5646]]}}, "values": {"formation_energy_eV_per_atom": -3.169, "energy_above_hull_meV_per_atom": 4, "band_gap_eV": 5.34, "gap_is_direct": false, "least_direct_gap_eV": 5.36, "density_g_per_cm3": 3.4, "volume_Å3_per_atom": 11.74, "magnetic_order": "antiferromagnetic", "kind_of_order_is_decided_in_this_method": true, "net_moment_μB_per_formula_unit": 0.0, "dimensions_of_bonding": 3, "is_polar": false, "nearest_neighbours_Å": {"Al–F": 1.8, "Ni–F": 1.98, "Na–F": 2.2}, "neighbours": {"Na1": "8 F (2 at 2.20, 4 at 2.52 and 2 at 2.67 Å, the nearest two 180° apart) [NaF₈ hexagonal bipyramid]", "Na2": "8 F (4 at 2.43 and 4 at 2.73 Å) [2 more F at 3.27 Å]", "Ni": "6 F at 1.98 Å [NiF₆ octahedron, angles 83 to 97°]", "Al": "6 F (4 at 1.80 and 2 at 1.83 Å) [AlF₆ octahedron, angles 86 to 94°]", "F1": "2 Ni at 1.98 Å (126° apart) and 2 Na at 2.67 Å", "F2": "1 Al at 1.83 Å and 3 Na (1 at 2.20 and 2 at 2.43 Å)", "F3": "1 Al at 1.80 Å, 1 Ni at 1.98 Å (Al–F–Ni 141°) and 2 Na at 2.52 and 2.73 Å"}, "shortest_distances_of_other_pairs_Å": {"Na–Na": 3.51, "Na–Al": 3.51, "Ni–Ni": 3.51, "Na–Ni": 3.57, "Ni–Al": 3.57}, "lowest_mixture_of_other_formulas": [{"formula": "Na5Al3F14", "space_group": "P4/mnc", "share_of_atoms": 0.5, "formation_energy_eV_per_atom": -3.534, "structure_is_from": "the Materials Project"}, {"formula": "NiF2", "space_group": "P4_2/mnm", "share_of_atoms": 0.273, "formation_energy_eV_per_atom": -2.309, "structure_is_from": "the Materials Project"}, {"formula": "Na3AlF6", "space_group": "P2_1/c", "share_of_atoms": 0.227, "formation_energy_eV_per_atom": -3.415, "structure_is_from": "the Materials Project"}], "energy_above_that_mixture_meV_per_atom": 4}, "measured": ["Measured: saturation moment per atom 0.0136 μB (spontaneous moment, extrapolated to 0 K, magnetisation).", "Measured: saturation moment per atom 0.00755 μB (spontaneous moment, extrapolated to 0 K, magnetisation)."], "notes_on_the_results": {"notes": ["Through its 8 F, Na1 shares edges with 4 Na, 4 Ni and 2 Al, and corners with 2 Na and 2 Al. Through its 8 F, Na2 shares edges with 6 Na, 2 Ni and 4 Al. Through its 6 F, Ni shares edges with 6 Na, and corners with 2 Ni (Ni–F–Ni 126°) and 4 Al. Through its 6 F, Al shares edges with 6 Na, and corners with 2 Na and 4 Ni.", "The relaxed crystal is itself among the listed phases, one from the Materials Project, and the Materials Project or the COD lists a sample in its space group.", "Occupations of the d shells' natural orbitals, out of 1 for each spin, with U = 2.4 eV on Ni: Ni, majority 1.00 × 5 and minority 1.00 × 3, 0.11, 0.09.", "The band gap is indirect, from Γ to the zone-boundary point k = (0, 0.5, 0.5). The least direct gap lies at Γ. Here k is in the reciprocal axes of the conventional cell."]}, "run_times": {"relaxation_and_ground_state": ["r²SCAN+U single point, 5 runs (22 atoms): from 15 s (48 k-points, spin-polarised, light settings) to 22 s (48 k-points, light settings) on 4 vCPUs (AMD EPYC), summing to 91 s.", "r²SCAN+U single point, 9 runs (spin-polarised): from 7 s (22 atoms, 48 k-points, light settings) to 21 s (44 atoms, 24 k-points, light settings) on 16 vCPUs (AMD EPYC), summing to 2.0 min.", "r²SCAN+U relaxation (22 atoms, 45 k-points, spin-polarised, 6 steps): 14 s on 16 vCPUs (AMD EPYC).", "r²SCAN+U single point with band energies, 2 runs (22 atoms, 144 k-points, spin-polarised): 24 s (bands at 78 k-points) and 24 s (bands at 37 k-points) on 16 vCPUs (AMD EPYC).", "Together these used 55 vCPU-minutes."]}}